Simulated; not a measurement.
{"material": "amorphous SiO₂/largely crystalline HfO₂ with an oxide layer of Mg, at 3.6×10¹⁴ cations/cm²", "family": "thinner and thicker dipole layers between amorphous silica and largely crystalline hafnia", "design": {"dopant": "Mg", "codopant": null, "share": 50, "cations": 4}, "added_cations_1e14_per_cm2": {"Mg": 3.63}, "method": "Learned potentials made this structure. NEP89 quenched the two films, and PET-MAD relaxed them, and then, with every mass set to 25 u, melted the middle of the stack at 5000 K, held it at 3200 K for 4.5 ps, cooled it to 1400 K in 9 ps and then to 100 K, and relaxed it. r²SCAN at 500 eV (PAW, Γ point, dipole correction) then relaxed it for up to 12 steps, towards 0.12 eV/Å. Atoms tagged 0 stayed where the potentials put them, and those tagged 2 moved as one body. The undoped stacks' and crystalline oxides' values were calculated beforehand in the DFT code, with the same PAW files. A threshold shift is the vacuum step of a blank, which is the same stack with a layer of HfO₂, less this stack's. The blank's layer has as many cations as this one. What HSE06 adds to the blank is taken from a blank with eight. No cell was tested for whether bonds still join the silica to the hafnia.", "check_against_measurements": "At this dose the method failed its check. With La, Al and Y, mean shifts from the blank were 0.165 V off, where predicting no shift gives 0.166, though the three came out in the measured order. From the stack with no layer, which wasn't the check's zero, they were 0.05 V off. The measured values were interpolated or scaled from other doses, and the other elements and quantities are unchecked at this one. Measured with Mg alone, in other stacks: −0.2 V (Ritzenthaler et al., ICICDT 2015) and −0.5 V (Sato et al., VLSI Symposium 2008), both at unknown doses.", "limits": "There is no silicon channel, gate metal or fixed charge, and the layer was put at the interface by hand. The potentials have no explicit long-range electrostatics. PET-MAD's energies favour large dipoles more than r²SCAN's do, so it probably exaggerates differences between layers. The slab's free faces can set its gap. The melt's height is fixed by an assumed volume for each oxide, which the added thickness mostly repeats.", "note": "This is one small glass. Its step scatters from glass to glass by 0.6 to 1.2 V, depending on the layer, so only the mean of many is a prediction. A state's shares are as the DFT code divides it among the atoms, and another division would give other shares.", "zero_of_the_shifts": "The blank only adds HfO₂ to HfO₂, which should shift nothing, yet its vacuum step lies 0.21 ± 0.05 V from that of the stack with no layer, for an unknown cause. So the zero of these shifts is unsure by about that much, and those from the blank were mostly more negative than the measured ones.", "threshold_shift_of_all_cells_V": {"mean": -0.235, "standard_error": 0.078, "cells": 127, "mean_from_the_stack_with_no_layer": -0.021}, "r2SCAN": {"vacuum_step_hafnia_less_silica_eV": -1.466, "slab_gap_eV": 4.219, "highest_filled_state_shares": {"O": 0.95, "Si": 0.01, "Hf": 0.04, "Mg": 0.0}, "lowest_empty_state_shares": {"O": 0.41, "Si": 0.0, "Hf": 0.59, "Mg": 0.0}, "threshold_shift_V": 0.055, "largest_force_left_eV_per_angstrom": 0.1, "dopants": {"Mg": {"effective_coordination_number": 3.84, "oxygen_bond_angstrom": 1.997, "share_of_its_oxygens_on_Si": 0.67, "share_of_its_oxygens_on_Hf": 0.67}}, "Si_O_Si_bridges": 42, "oxygens_on_one_Si": 12, "O_O_bonds": 0}, "structure_from_the_learned_potentials": {"cell_angstrom": [10.5, 10.5, 28.0], "elements": "O Si O Si O O Si Si O Si O Si O O O O Si O O O O Si Si O O O Si O O O O O Si O O O O Si O O O O Si O O Si Si Si O O O Si O O Si O O O O O O Si Si O O O O O Si Si Si Si O Hf O O Hf O O O Hf Hf O O O Hf O Hf O Hf O O Hf O O O O Hf O O O O O Hf Hf O O Hf Hf O O Hf Hf O Hf O O Hf O O O O O O O O Hf O Hf O Hf O O O O O O Hf O O O Hf Hf Hf Mg Mg Mg O O Mg O O", "tags": "00111000011111000101011110011001010101110110101111110011011000000000001111222222211212111121222212111111212122222222212111122221112212121111211111111111", "positions_angstrom": [[10.264, 2.8, 5.735], [2.263, 7.018, 7.279], [4.837, 5.142, 12.936], [5.784, 9.93, 15.379], [3.975, 8.348, 10.597], [3.798, 2.827, 8.524], [10.419, 5.594, 7.774], [8.931, 3.667, 6.243], [3.517, 6.931, 6.276], [4.515, 8.942, 11.988], [3.771, 0.867, 10.19], [4.232, 2.46, 10.027], [7.825, 4.106, 11.801], [5.684, 10.033, 11.363], [2.628, 7.058, 8.859], [5.298, 7.05, 8.1], [6.586, 6.3, 8.692], [3.348, 9.256, 13.024], [7.691, 7.498, 8.757], [8.978, 6.374, 10.763], [1.378, 5.684, 7.096], [9.93, 2.263, 14.971], [9.666, 0.336, 12.693], [9.16, 2.466, 10.194], [0.218, 0.191, 11.421], [4.754, 1.205, 6.582], [3.985, 2.627, 6.92], [8.497, 1.582, 12.412], [10.356, 3.544, 12.346], [5.816, 10.239, 8.553], [1.142, 0.468, 6.365], [1.122, 9.132, 15.162], [9.658, 3.0, 8.805], [8.392, 2.829, 14.861], [2.437, 2.69, 6.371], [0.074, 5.848, 13.776], [10.167, 6.987, 8.551], [7.662, 5.713, 11.452], [3.78, 3.567, 11.086], [10.143, 2.03, 16.55], [7.506, 3.908, 5.457], [1.362, 8.309, 10.817], [5.364, 0.4, 10.008], [3.308, 9.922, 7.675], [6.246, 0.28, 14.078], [5.055, 7.336, 6.512], [0.452, 9.544, 10.256], [9.064, 7.482, 9.59], [6.5, 5.786, 10.262], [6.598, 8.484, 15.178], [9.436, 8.968, 10.054], [3.482, 4.82, 12.117], [1.452, 8.335, 6.771], [1.031, 9.946, 8.771], [2.662, 7.424, 10.408], [2.278, 4.357, 13.113], [5.306, 8.948, 6.289], [2.866, 6.083, 11.289], [6.425, 10.47, 16.768], [5.923, 6.235, 5.647], [10.247, 4.506, 8.957], [1.723, 9.815, 7.35], [6.281, 4.722, 6.218], [6.855, 5.044, 7.708], [4.933, 3.802, 6.29], [8.547, 2.899, 7.626], [9.44, 5.187, 6.553], [0.447, 2.175, 8.22], [0.943, 2.064, 6.65], [4.836, 10.209, 7.247], [0.69, 4.444, 13.461], [8.985, 2.987, 11.701], [0.968, 10.406, 18.554], [2.983, 8.564, 14.94], [0.687, 6.389, 22.48], [0.682, 8.83, 22.541], [9.437, 2.443, 22.118], [2.433, 6.438, 20.521], [4.182, 6.388, 22.478], [2.434, 1.19, 20.537], [2.433, 7.684, 22.11], [2.483, 1.247, 18.449], [5.844, 1.989, 10.115], [9.433, 9.163, 20.728], [4.127, 5.82, 18.913], [5.936, 2.442, 22.119], [7.659, 2.382, 17.831], [4.163, 3.613, 16.635], [4.577, 2.588, 18.231], [2.285, 6.472, 18.322], [5.93, 6.442, 20.52], [7.709, 0.089, 19.011], [0.686, 5.025, 21.003], [2.434, 3.908, 20.721], [7.685, 8.831, 22.543], [0.684, 3.587, 22.537], [9.35, 10.127, 17.063], [9.434, 7.686, 22.111], [5.701, 4.924, 17.067], [0.448, 7.59, 18.564], [4.174, 0.111, 18.871], [2.483, 7.982, 17.056], [9.485, 7.509, 16.41], [0.477, 8.908, 16.99], [4.184, 10.277, 21.019], [0.666, 5.148, 18.78], [9.437, 6.438, 20.524], [7.474, 3.989, 16.426], [7.685, 10.278, 21.021], [5.936, 3.913, 20.724], [7.685, 1.145, 22.496], [2.435, 2.44, 22.119], [0.684, 10.277, 21.02], [9.438, 3.908, 20.719], [7.688, 5.025, 21.0], [0.688, 1.143, 22.496], [4.182, 8.829, 22.539], [0.797, 3.734, 17.193], [4.185, 1.143, 22.494], [2.494, 4.935, 16.92], [0.72, 2.458, 18.729], [7.504, 7.591, 18.142], [7.665, 5.129, 18.865], [5.935, 9.167, 20.731], [7.688, 3.588, 22.534], [5.935, 1.194, 20.537], [5.933, 7.685, 22.11], [10.349, 1.051, 14.008], [9.338, 6.394, 18.204], [5.589, 8.021, 12.751], [4.184, 5.024, 21.002], [2.433, 9.163, 20.728], [9.42, 4.723, 16.919], [9.435, 1.189, 20.538], [4.201, 9.925, 15.629], [7.682, 6.39, 22.474], [5.724, 3.001, 15.46], [6.026, 1.093, 18.405], [2.472, 2.361, 16.747], [4.087, 6.906, 14.987], [4.184, 3.586, 22.535], [5.798, 6.493, 14.119], [9.381, 1.181, 18.304], [6.08, 6.275, 18.481], [6.788, 2.096, 14.004], [7.058, 9.311, 12.986], [9.014, 6.567, 14.582], [7.545, 6.479, 12.856], [7.342, 5.647, 15.25], [7.856, 8.917, 16.783], [8.906, 9.5, 13.014], [0.53, 3.495, 14.845]]}, "structure_after_r2SCAN": {"cell_angstrom": [10.5, 10.5, 28.0], "elements": "O Si O Si O O Si Si O Si O Si O O O O Si O O O O Si Si O O O Si O O O O O Si O O O O Si O O O O Si O O Si Si Si O O O Si O O Si O O O O O O Si Si O O O O O Si Si Si Si O Hf O O Hf O O O Hf Hf O O O Hf O Hf O Hf O O Hf O O O O Hf O O O O O Hf Hf O O Hf Hf O O Hf Hf O Hf O O Hf O O O O O O O O Hf O Hf O Hf O O O O O O Hf O O O Hf Hf Hf Mg Mg Mg O O Mg O O", "tags": "00111000011111000101011110011001010101110110101111110011011000000000001111222222211212111121222212111111212122222222212111122221112212121111211111111111", "positions_angstrom": [[10.264, 2.8, 5.735], [2.263, 7.018, 7.279], [4.878, 5.054, 12.882], [5.852, 9.781, 15.28], [3.974, 8.352, 10.553], [3.798, 2.827, 8.524], [10.419, 5.594, 7.774], [8.931, 3.667, 6.243], [3.517, 6.931, 6.276], [4.566, 8.894, 11.942], [3.785, 0.847, 10.187], [4.242, 2.434, 10.013], [7.879, 4.098, 11.802], [5.728, 9.981, 11.322], [2.628, 7.058, 8.859], [5.298, 7.05, 8.1], [6.586, 6.3, 8.692], [3.424, 9.215, 13.002], [7.691, 7.498, 8.757], [9.003, 6.362, 10.74], [1.378, 5.684, 7.096], [9.983, 2.157, 14.902], [9.69, 0.279, 12.633], [9.135, 2.438, 10.17], [0.245, 0.195, 11.371], [4.754, 1.205, 6.582], [3.985, 2.627, 6.92], [8.508, 1.529, 12.38], [10.405, 3.45, 12.286], [5.816, 10.239, 8.553], [1.142, 0.468, 6.365], [1.183, 9.034, 15.079], [9.658, 3.0, 8.805], [8.45, 2.71, 14.789], [2.437, 2.69, 6.371], [0.095, 5.743, 13.711], [10.167, 6.987, 8.551], [7.699, 5.694, 11.432], [3.765, 3.552, 11.038], [10.2, 1.886, 16.468], [7.506, 3.908, 5.457], [1.359, 8.288, 10.817], [5.378, 0.385, 10.008], [3.308, 9.922, 7.675], [6.299, 0.098, 13.963], [5.055, 7.336, 6.512], [0.461, 9.525, 10.24], [9.066, 7.482, 9.581], [6.523, 5.773, 10.261], [6.642, 8.318, 15.071], [9.439, 8.964, 10.044], [3.505, 4.789, 12.08], [1.452, 8.335, 6.771], [1.031, 9.946, 8.771], [2.669, 7.418, 10.407], [2.315, 4.296, 13.075], [5.306, 8.948, 6.289], [2.892, 6.086, 11.301], [6.542, 10.315, 16.642], [5.923, 6.235, 5.647], [10.247, 4.506, 8.957], [1.723, 9.815, 7.35], [6.281, 4.722, 6.218], [6.855, 5.044, 7.708], [4.933, 3.802, 6.29], [8.547, 2.899, 7.626], [9.44, 5.187, 6.553], [0.447, 2.175, 8.22], [0.943, 2.064, 6.65], [4.836, 10.209, 7.247], [0.729, 4.35, 13.403], [9.0, 2.943, 11.681], [1.048, 10.224, 18.443], [3.039, 8.46, 14.878], [0.767, 6.199, 22.348], [0.762, 8.64, 22.41], [9.516, 2.253, 21.987], [2.512, 6.248, 20.39], [4.262, 6.198, 22.347], [2.513, 1.0, 20.406], [2.512, 7.494, 21.979], [2.575, 1.068, 18.32], [5.853, 1.975, 10.118], [9.513, 8.973, 20.597], [4.197, 5.657, 18.796], [6.015, 2.252, 21.988], [7.719, 2.205, 17.739], [4.223, 3.404, 16.489], [4.606, 2.367, 18.095], [2.362, 6.297, 18.196], [6.01, 6.252, 20.389], [7.78, -0.098, 18.885], [0.766, 4.835, 20.872], [2.513, 3.718, 20.59], [7.764, 8.641, 22.412], [0.764, 3.397, 22.406], [9.423, 9.966, 16.955], [9.513, 7.496, 21.98], [5.736, 4.692, 17.0], [0.515, 7.401, 18.45], [4.26, -0.102, 18.751], [2.547, 7.827, 16.952], [9.541, 7.357, 16.304], [0.538, 8.744, 16.894], [4.264, 10.087, 20.888], [0.752, 4.97, 18.665], [9.516, 6.248, 20.393], [7.532, 3.826, 16.367], [7.765, 10.088, 20.89], [6.015, 3.723, 20.593], [7.765, 0.955, 22.365], [2.514, 2.25, 21.988], [0.764, 10.087, 20.888], [9.517, 3.718, 20.588], [7.767, 4.835, 20.869], [0.767, 0.953, 22.364], [4.262, 8.639, 22.408], [0.881, 3.564, 17.105], [4.265, 0.953, 22.363], [2.576, 4.761, 16.807], [0.821, 2.278, 18.635], [7.568, 7.413, 18.023], [7.722, 4.95, 18.721], [6.015, 8.977, 20.6], [7.767, 3.398, 22.402], [6.014, 1.004, 20.406], [6.013, 7.495, 21.979], [10.404, 0.962, 13.933], [9.404, 6.221, 18.082], [5.602, 7.888, 12.641], [4.263, 4.834, 20.871], [2.513, 8.973, 20.597], [9.49, 4.557, 16.82], [9.514, 0.999, 20.407], [4.282, 9.787, 15.596], [7.762, 6.2, 22.343], [5.788, 2.803, 15.347], [6.099, 0.909, 18.288], [2.52, 2.177, 16.615], [4.131, 6.797, 14.912], [4.263, 3.396, 22.404], [5.839, 6.39, 14.069], [9.449, 1.004, 18.195], [6.14, 6.105, 18.353], [6.871, 1.91, 13.914], [7.14, 9.086, 12.922], [9.034, 6.436, 14.516], [7.611, 6.484, 12.833], [7.369, 5.5, 15.198], [7.932, 8.757, 16.681], [8.962, 9.43, 12.95], [0.582, 3.385, 14.772]]}, "run_times": ["melt and quench of 2 cells with the learned potential PET-MAD, 64 runs (152 atoms): 2,771 to 5,399 s each on 4 vCPUs (AMD EPYC, Intel Xeon).", "r²SCAN relaxation, 128 runs (152 atoms): 72 to 537 s each on 16 vCPUs (AMD EPYC, Intel Xeon).", "HSE06 single point, 4 runs (152 atoms): 340 to 747 s each on 16 vCPUs (AMD EPYC, Intel Xeon)."]}